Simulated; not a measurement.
{"formula": "Ni5Pd4", "space_group": "I4/mmm", "property": "relaxed structure and formation energy", "method": {"name": "r²SCAN", "program": "dft", "known_error": "On magnetic metals in our tests, it missed measured formation enthalpies by 0.08 eV per atom and volumes by 2% on average. Its competing phases and elements may have used one too. Put on one zero, their energies agreed within 0.13 meV per atom in nine of ten, but about one magnetic run in fifty ended in another state."}, "notes": ["A learned potential took the relaxation's first steps, and DFT finished it. No distortion of lower symmetry was looked for, except any that an order of spins or orbitals brings, so the crystal may be unstable against one.", "The hull is built from a list of measured and predicted phases of these elements, in the same method. Most of those were relaxed by a learned potential and then loosely by DFT, which in a few left the potential's cell as it was.", "In our tests the cohesive energies of 22 transition metals missed by 0.4 eV per atom on average, and a compound carries its elements' errors in proportion.", "The states at the Fermi level are averaged over about 0.1 eV.", "A label such as Ni1 counts that element's sites, in the structure's order.", "The formation energy is relative to ferromagnetic fcc Ni and fcc Pd (ferromagnetic in r²SCAN, unlike the real metal; the moments lower it by about 10 meV per atom).", "Our list of phases has no other structure of this formula, so none was compared.", "r²SCAN can give a metal moments that are too large, or that the real one lacks, and can choose the wrong order."], "structure": {"cell": {"a": 7.818, "c": 3.725}, "sites": [["Ni", "2a", 0, 0, 0], ["Ni", "8h", 0.3399, 0.3399, 0], ["Pd", "8i", 0.3204, 0, 0]], "relaxed_in": "r²SCAN", "before_relaxation": {"source": "a calculated one from the Alexandria database", "space_group": "I4/mmm", "cell": {"a": 7.897, "c": 3.768}, "sites": [["Ni", "2a", 0, 0, 0], ["Ni", "8h", 0.3393, 0.3393, 0], ["Pd", "8i", 0.3207, 0, 0]]}}, "values": {"formation_energy_eV_per_atom": 0.017, "energy_above_hull_meV_per_atom": 31, "cohesive_energy_eV_per_atom": 4.39, "band_gap_eV": 0.0, "states_at_fermi_level_per_eV_per_atom": 1.12, "unenhanced_sommerfeld_coefficient_mJ_per_K2_per_mol_of_atoms": 2.65, "density_g_per_cm3": 10.49, "volume_Å3_per_atom": 12.65, "magnetic_order": "ferromagnetic", "kind_of_order_is_decided_in_this_method": true, "net_moment_μB_per_formula_unit": 5.48, "dimensions_of_bonding": 3, "is_polar": false, "nearest_neighbours_Å": {"Ni–Ni": 2.5, "Ni–Pd": 2.51}, "neighbours": {"Ni1": "4 Pd at 2.51 Å and 8 Ni at 2.57 Å [cuboctahedron]", "Ni2": "6 Ni (2 at 2.50, 2 at 2.57 and 2 at 2.72 Å) and 6 Pd (4 at 2.57 and 2 at 2.66 Å) [cuboctahedron]", "Pd": "7 Ni (1 at 2.51, 4 at 2.57 and 2 at 2.66 Å) and 5 Pd (4 at 2.72 and 1 at 2.81 Å) [cuboctahedron]"}, "lowest_mixture_of_other_formulas": [{"formula": "NiPd3", "space_group": "P4/mmm", "share_of_atoms": 0.593, "formation_energy_eV_per_atom": -0.023, "structure_is_by_analogy": true}, {"formula": "Ni", "share_of_atoms": 0.407}], "energy_above_that_mixture_meV_per_atom": 31}, "notes_on_the_results": {"notes": ["The relaxed crystal is itself among the listed phases, one from Alexandria."]}, "run_times": {"relaxation_and_ground_state": ["The learned potential PET-OMat, first guess at the structure, which DFT may not use (9 atoms): 8 s on 4 vCPUs (AMD EPYC).", "r²SCAN single point, 5 runs (9 atoms): from 9 s (81 k-points, spin-polarised) to 46 s (375 k-points, spin-polarised, light settings) on 4 vCPUs (AMD EPYC), summing to 96 s.", "r²SCAN single point, 8 runs (spin-polarised): from 5 s (18 atoms, 192 k-points, light settings) to 33 s (18 atoms, 400 k-points) on 16 vCPUs (AMD EPYC), summing to 2.3 min.", "r²SCAN relaxation, 3 runs (spin-polarised): from 13 s (9 atoms, 320 k-points, 6 steps) to 37 s (18 atoms, 192 k-points, 5 steps) on 16 vCPUs, summing to 69 s.", "r²SCAN single point (9 atoms, 375 k-points, spin-polarised, light settings): 54 s on 4 vCPUs (AMD EPYC).", "r²SCAN single point (9 atoms, 375 k-points, spin-polarised, light settings): 25 s on 16 vCPUs (AMD EPYC).", "r²SCAN single point with band energies (9 atoms, 1,029 k-points, bands at 229 k-points, spin-polarised): 22 s on 16 vCPUs (AMD EPYC).", "Together these used 78 vCPU-minutes."]}}